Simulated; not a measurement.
{"formula": "CuGa5S8", "space_group": "C2", "property": "Pockels effect", "method": {"name": "r²SCAN perturbation theory for χ⁽²⁾, the Raman tensors, the Born charges and the vibrations at Γ, in a clamped cell at 0 K and at low optical frequency", "program": "The DFT code, with our own scripts for combining those by Veithen, Gonze and Ghosez's formula", "known_error": "In our tests on three crystals whose gaps in r²SCAN are under 1.5 eV, CdSe's r was 0.9 times the measured one, GaAs's 1.4 times, and CuCl's had the wrong sign."}, "notes": ["r is in Voigt's notation, with x, y and z along a, b and c. Symmetry gives the entries that aren't listed, and all change sign in the inverted crystal.", "Each largest value is over all polarisations of the light and directions of the field. The field's sense, which isn't given, is the one that makes r positive, and its parts' signs follow that.", "A field E changes the refractive index n by −n³rE/2.", "Copper's filled 3d levels lie too high in r²SCAN, which often makes the gap far too narrow, so the electrons' response may be several times too large.", "The electrons' and the ions' parts are given for the six largest entries only.", "The remaining notes are on the crystal's structure and ground state.", "r²SCAN puts Cu's and Ag's filled d levels too high, so such a compound's gap is typically 0.6 to 1.1 eV too narrow, and can close."], "values": {"largest_r_pm_per_V": 2.81, "largest_n3r_pm_per_V": 43.1, "largest_n3r_over_the_permittivity_along_the_field_pm_per_V": 4.63, "of_the_largest_r": {"light_polarised": "at θ = 86° from z and φ = 37° from x", "field": "at θ = 83° from z and φ = 38° from x", "electrons_part_pm_per_V": 2.16, "ions_part_pm_per_V": 0.65, "clamped_permittivity_along_the_field": 9.34, "vibrations_that_give_most": [{"frequency_cm-1": 224, "part_pm_per_V": 0.22, "kinetic_energy": "59% on S, 23% on Cu and 18% on Ga"}]}, "r_pm_per_V": {"r12": -2.31, "r32": 2.3, "r43": 2.26, "r61": -2.24, "r63": -0.58, "r22": -0.58, "r41": -0.56, "r52": -0.47}, "electrons_parts_pm_per_V": {"r12": -1.69, "r32": 1.67, "r43": 1.65, "r61": -1.7, "r63": -0.54, "r22": -0.55}, "ions_parts_pm_per_V": {"r12": -0.61, "r32": 0.63, "r43": 0.61, "r61": -0.55, "r63": -0.04, "r22": -0.03}, "refractive_indices_for_light_polarised": {"at θ = 7° from z and φ = 180° from x": 2.471, "along b": 2.485, "at θ = 83° from z and φ = 0° from x": 2.486}}, "structure": {"cell": {"a": 7.456, "b": 10.42, "c": 7.452, "beta": 90.22}, "sites": [["Cu", "2a", 0, 0, 0], ["Ga", "2a", 0, 0.5124, 0], ["Ga", "2b", 0, 0.5002, 0.5], ["Ga", "2b", 0, 0.9876, 0.5], ["Ga", "4c", 0.2368, 0.7505, 0.2433], ["S", "4c", 0.0011, 0.3717, 0.2482], ["S", "4c", 0.012, 0.8708, 0.7521], ["S", "4c", 0.2472, 0.1271, 0.4948], ["S", "4c", 0.2471, 0.1297, 0.006]], "relaxed_in": "r²SCAN", "starting_structure": "a guess, made by putting other elements into another crystal's structure, and relaxing or resizing it with learned potentials"}, "ground_state": {"method": "r²SCAN", "program": "dft", "energy_above_hull_meV_per_atom": 0, "magnetic_order": "none"}, "notes_on_the_results": {"notes": ["The electrons' response keeps r²SCAN's own gap, which is about 1.2 eV on its k-mesh, though a mesh can miss the band edges. The cell is clamped, as above its acoustic resonances, so the part that a piezoelectric strain adds is left out.", "The product n³r is largest for about the same light and field as r.", "The ratio of n³r to the clamped permittivity along the field is largest for about the same light and field as r."]}, "run_times": {"this_property": ["r²SCAN DFPT Raman tensors and χ⁽²⁾ with their ground state (14 atoms, 48 k-points, 294-point k-mesh for the density and further k-points of its own for the field's response): 9.9 min on 16 vCPUs (Intel Xeon).", "r²SCAN DFPT Γ-point phonons, permittivity and Born charges with their ground state (14 atoms, 72 k-points, further k-points of its own for the field's response): 73 s on 16 vCPUs (AMD EPYC).", "Together these used 3.0 vCPU-hours."]}}